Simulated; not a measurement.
{"formula": "Zn2PdO4", "space_group": "Imma", "property": "Seebeck coefficient against doping and temperature", "of": {"carriers": "electrons"}, "method": {"name": "Boltzmann equation at a constant relaxation time, on r²SCAN's bands with spin–orbit coupling", "program": "The DFT code and BoltzTraP2 26.3.1", "known_error": "In our tests on 18 doped crystals with gaps under 1 eV in r²SCAN, it missed 76 measured coefficients by 24 μV/K in the median, and nine in ten by under 100."}, "notes": ["BoltzTraP2 interpolated the bands from 221 k-points that symmetry leaves distinct, and misses further points near the edges by about 2 meV.", "The undoped values hang on the gap, and the coefficient above all on the assumption that electrons and holes have the same relaxation time.", "Each mass is that of one parabolic band with as many electrons and the same conductivity or Seebeck coefficient. Those are of the electrons alone, and count the undoped crystal's own among them.", "The values without an axis are for grains of all orientations side by side.", "While one sign of carrier conducts, the coefficient depends on how the relaxation time changes with energy, and not on its length. The second set of values has scattering in proportion to the density of states, which in doped crystals missed measurements by more, nearly always falling short, and sometimes had the wrong sign.", "Doping only moves the Fermi level in the static crystal's bands, which is crude at 10²¹ per cm³. Phonon drag and polarons are left out, and whether the crystal can be so doped or so heated isn't calculated.", "The remaining notes are on the crystal's structure and ground state.", "The gap of an oxide of Zn, Cd, In or tetravalent Sn in r²SCAN is often half the real one."], "caution": "Some of these results are doubtful; see the notes after them.", "values": {"net_doping_per_cm3": [1e+18, 1e+19, 1e+20, 1e+21], "seebeck_coefficient_microvolt_per_K": {"300 K": [-416, -252, -148, -69], "600 K": [-186, -280, -255, -123], "900 K": [-133, -155, -254, -160]}, "seebeck_coefficient_with_scattering_by_density_of_states_microvolt_per_K": {"300 K": [-333, -151, -7, -20], "600 K": [-210, -208, -97, -34], "900 K": [-129, -135, -138, -57]}, "seebeck_coefficient_by_axis_microvolt_per_K": {"a": {"300 K": [-406, -255, -152, -78], "600 K": [-70, -214, -266, -137], "900 K": [-38, -65, -228, -173]}, "b": {"300 K": [-435, -266, -161, -72], "600 K": [-323, -358, -269, -126], "900 K": [-270, -280, -297, -163]}, "c": {"300 K": [-412, -239, -132, -51], "600 K": [-244, -296, -228, -95], "900 K": [-181, -195, -243, -132]}}, "conductivity_over_relaxation_time_1e18_per_ohm_m_s": {"300 K": [0.059, 0.55, 4.6, 32], "600 K": [0.53, 0.7, 3.8, 29], "900 K": [2.3, 2.4, 4.0, 26]}, "conductivity_over_relaxation_time_by_axis_1e18_per_ohm_m_s": {"a": {"300 K": [0.064, 0.59, 5.0, 37], "600 K": [0.72, 0.87, 4.3, 36], "900 K": [3.5, 3.5, 5.1, 34]}, "b": {"300 K": [0.048, 0.46, 4.2, 33], "600 K": [0.42, 0.61, 3.6, 30], "900 K": [1.9, 2.0, 3.8, 27]}, "c": {"300 K": [0.066, 0.61, 4.6, 25], "600 K": [0.44, 0.63, 3.4, 21], "900 K": [1.7, 1.8, 3.1, 18]}}, "undoped_seebeck_coefficient_microvolt_per_K": {"300 K": -261, "600 K": -170, "900 K": -131}, "undoped_seebeck_coefficient_with_scattering_by_density_of_states_microvolt_per_K": {"300 K": -429, "600 K": -208, "900 K": -129}, "undoped_seebeck_coefficient_by_axis_microvolt_per_K": {"a": {"300 K": -97, "600 K": -50, "900 K": -34}, "b": {"300 K": -393, "600 K": -315, "900 K": -269}, "c": {"300 K": -377, "600 K": -234, "900 K": -179}}, "undoped_conductivity_over_relaxation_time_1e18_per_ohm_m_s": {"300 K": 0.014, "600 K": 0.52, "900 K": 2.3}, "undoped_conductivity_over_relaxation_time_by_axis_1e18_per_ohm_m_s": {"a": {"300 K": 0.019, "600 K": 0.71, "900 K": 3.5}, "b": {"300 K": 0.01, "600 K": 0.4, "900 K": 1.8}, "c": {"300 K": 0.014, "600 K": 0.43, "900 K": 1.7}}, "undoped_carriers_of_each_sign_per_cm3": {"300 K": 1.9e+17, "600 K": 9e+18, "900 K": 5e+19}, "fermi_level_above_the_conduction_band_bottom_eV": {"300 K": [-0.06, 0.01, 0.1, 0.24], "600 K": [-0.09, -0.06, 0.04, 0.22], "900 K": [-0.09, -0.08, -0.02, 0.18]}, "conductivity_mass_in_electron_masses": {"300 K": [0.5, 0.51, 0.61, 0.89], "600 K": [0.7, 0.7, 0.75, 0.97], "900 K": [0.9, 0.9, 0.92, 1.1]}, "seebeck_mass_in_electron_masses": {"300 K": [0.63, 0.69, 1.3, 2.4], "600 K": [1.4, 1.5, 1.7, 2.3], "900 K": [1.9, 1.9, 2.0, 2.3]}, "highest_power_factor_over_relaxation_time_1e10_W_per_m_K2_s": {"300 K": 15, "600 K": 44, "900 K": 67}, "doping_at_that_power_factor_per_cm3": {"300 K": 7e+20, "600 K": 9e+20, "900 K": 1e+21}, "seebeck_coefficient_at_that_power_factor_microvolt_per_K": {"300 K": -82, "600 K": -127, "900 K": -160}, "with_a_coefficient_of_at_least_100_microvolt_per_K": {"highest_power_factor_over_relaxation_time_1e10_W_per_m_K2_s": {"300 K": 15}, "doping_at_that_power_factor_per_cm3": {"300 K": 4e+20}, "seebeck_coefficient_at_that_power_factor_microvolt_per_K": {"300 K": -100}}, "gap_of_these_bands_eV": 0.25}, "structure": {"cell": {"a": 5.881, "b": 6.044, "c": 8.653}, "sites": [["Zn", "4c", 0.25, 0.25, 0.25], ["Zn", "4e", 0, 0.25, 0.6475], ["Pd", "4a", 0, 0, 0], ["O", "8h", 0, 0.0176, 0.2315], ["O", "8i", 0.2284, 0.25, -0.0008]], "relaxed_in": "r²SCAN", "starting_structure": "a guess, made by putting other elements into another crystal's structure, and relaxing or resizing it with learned potentials"}, "ground_state": {"method": "r²SCAN", "program": "dft", "energy_above_hull_meV_per_atom": 19, "magnetic_order": "none"}, "notes_on_the_results": {"notes": ["The undoped crystal's own electrons and holes change the coefficient by 10 μV/K or more up to 10¹⁸ per cm³ at 300 K, up to 10¹⁹ at 600 K and up to 10²⁰ at 900 K, and the second set's often at heavier doping and lower temperature too. Those values hang on the gap, and on giving electrons and holes the same relaxation time. r²SCAN usually makes a gap too narrow. HSE06 gives these bands a gap of 1.53 eV.", "The bands have a gap of 0.25 eV, against a gap of 0.24 eV without spin–orbit coupling.", "Within 0.3 eV of their bottom, the conduction bands have minima at the zone-boundary point k = (0, 0, 1) (one valley) and at a point near k = (0.5, 0.42, 0.01) (4 valleys, 0.10 eV higher). Here k is in the reciprocal axes of the conventional cell. Valleys with a barrier of under 15 meV between them count as one.", "The highest power factor is sought among the dopings of 10¹⁷ to 10²¹ per cm³ that give the coefficient the carriers' own sign, and leave the Fermi level within 0.5 eV of the gap. At 900 K it is still rising at one of those limits. At 300 K its coefficient is under 100 μV/K in size, so the carriers' own conduction of heat would leave a poor thermoelectric.", "The remaining notes are on the crystal's structure and ground state.", "The crystal lies 19 meV per atom above another structure of this formula, one from Alexandria in space group P4_122."]}, "run_times": {"this_property": ["r²SCAN+SOC single point with band energies, 3 runs (14 atoms, 5×5×5 k-mesh): from 17 s (bands at 54 k-points) to 33 s (bands at 168 k-points) on 16 vCPUs (AMD EPYC), summing to 70 s.", "BoltzTraP2, band interpolation and Boltzmann transport (14 atoms, 8 bands, 221 irreducible k-points): 6 s on 4 vCPUs (AMD EPYC).", "BoltzTraP2, band interpolation and search for valleys (14 atoms, 8 bands, 221 irreducible k-points): 3 s on 4 vCPUs (AMD EPYC).", "Together these used 19 vCPU-minutes."]}}